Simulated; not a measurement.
{"formula": "GdGaO3", "space_group": "Pnma", "property": "band gap and magnetic moments under pressure", "method": {"name": "r²SCAN, from cells of slightly less and more volume with the shape and atoms relaxed, at 0 K", "program": "dft", "known_error": "In our tests of r²SCAN on nine mostly stiff crystals without moments, the gap's dE/d ln V was on average 1.0 eV from the measured one and its dE/dP 7 meV per GPa, though a soft crystal's error per GPa can be many times that, and those tests say nothing of a magnet's slopes."}, "notes": ["The remaining notes are on the crystal's structure and ground state.", "The gap in r²SCAN is typically 20 to 30% too narrow, by our tests.", "r²SCAN can choose the wrong magnetic order, or give one to a crystal that really has none."], "caution": "The crystal's structure or ground state is in some doubt; see the notes after the results.", "values": {"gap_slope_with_pressure_meV_per_GPa": 56.9, "gap_slope_with_log_volume_eV": -11.2, "least_direct_gap_slope_with_log_volume_eV": -11.9, "log_moment_slope_with_log_volume": 0.02, "hydrostatic_bulk_modulus_GPa": 196}, "structure": {"cell": {"a": 5.539, "b": 7.613, "c": 5.322}, "sites": [["Gd", "4c", 0.0604, 0.25, 0.4845], ["Ga", "4a", 0, 0, 0], ["O", "4c", 0.4715, 0.25, 0.5965], ["O", "8d", 0.2009, 0.5502, 0.7005]], "relaxed_in": "r²SCAN", "starting_structure": "a calculated one from the Materials Project"}, "ground_state": {"method": "r²SCAN", "program": "dft", "energy_above_hull_meV_per_atom": 24, "band_gap_eV": 4.65, "magnetic_order": "antiferromagnetic"}, "notes_on_the_results": {"notes": ["With 2% less and more volume (steps of 0.02 in ln V), and the shape and atoms relaxed, in the same magnetic order, the pressure changes by +4.10 and −3.75 GPa, which is a bulk modulus of 196 GPa. Each 1% of volume changes a by 0.37%, b by 0.34% and c by 0.29%.", "The r²SCAN gap changes by +225 meV when squeezed and by −223 meV when stretched, so dE/d ln V is −11.18 eV and dE/dP is 56.9 meV per GPa.", "The least direct gap changes by +239 meV when squeezed and by −236 meV when stretched, so its dE/d ln V is −11.87 eV and its dE/dP is 60.4 meV per GPa.", "The integral of the spin density's size, which is 1.41 μB per atom, changes by −0.03% when squeezed and by +0.03% when stretched, so d ln m/d ln V is 0.02.", "The remaining notes are on the crystal's structure and ground state.", "Learned potentials relaxed some other structures of this formula and put them higher, and DFT didn't calculate them, so one may still be lower."]}, "run_times": {"this_property": ["r²SCAN relaxation in a fixed cell, 6 runs (20 atoms, 200 k-points, spin-polarised): from 53 s (1 step) to 5.4 min (5 steps) on 16 vCPUs, summing to 17 min.", "r²SCAN single point with band energies, 3 runs (20 atoms, 200 k-points, bands at 55 k-points, spin-polarised): 74 s to 1.8 min each on 16 vCPUs, summing to 4.8 min.", "Together these used 5.9 vCPU-hours."]}}